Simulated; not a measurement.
{"formula": "Y3Rh9Si2Bi3", "space_group": "P-62m", "property": "optical response and colour of a metal", "method": {"name": "r²SCAN", "program": "dft", "known_error": "In our tests on 21 metals, its reflectance near 633 nm missed the measured one by 4 percentage points in the median, but by 19 to 28 in copper, TiN and AuAl₂, and in an earlier test by 38 in VN."}, "notes": ["The spectrum is that of independent particles, without local fields or spin–orbit coupling. The free electrons' damping isn't calculated, but taken as 0.1 eV. The transitions between bands are smeared by 0.1 eV, and their lifetimes, which would smooth peaks and dips, are left out.", "A reflectance is a flat surface's at normal incidence, and the colour is that of its mirror reflection in daylight. They and ε are means over polarisations. The film is free-standing and has that mean ε, and the sunlight is AM1.5G. The sphere is far smaller than the wavelength, and a value for a range is a mean over photon energy.", "The lowest plasmon is taken as the first energy at which ε₁ rises through zero with an ε₂ under 2, or under 5 if that zero is sharp. The strongest peak of energy loss can lie far higher. Over 8 eV ε₁ often grazes zero, so the plasmon can be many eV wide, and another zero could have counted. Its energy hasn't been tested against measurement."], "caution": "Some of these results are doubtful; see the notes after them.", "values": {"unscreened_plasma_energy_of_free_electrons_eV": 3.44, "least_unscreened_plasma_energy_over_polarisations_eV": 1.45, "polarisation_of_plasmon_and_onset": "along c", "lowest_plasmon_eV": 17.76, "interband_onset_eV": null, "reflectance_percent": {"450 nm": 48, "550 nm": 53, "633 nm": 56, "650 nm": 57}, "permittivity_at_633_nm": {"ε1": -0.61, "ε2": 21}, "interband_ε2": {"0.5 eV": 71, "0.75 eV": 42, "1 eV": 30, "1.25 eV": 26, "1.5 eV": 25, "2 eV": 20, "3 eV": 12, "5 eV": 11}, "plasmonic_quality_−ε1/ε2_at_633_nm": 0.03, "colour_CIELAB": {"L*": 78, "a*": 0, "b*": 5, "C*": 5}, "sunlight_absorbed_by_an_opaque_piece_percent": 43, "daylight_through_a_10_nm_film_percent": 24, "width_of_hyperbolic_range_eV": 0.0, "absorption_of_a_small_sphere_in_water_um2_per_um3": {"400 to 700 nm": 16, "700 to 1350 nm": 4.8}, "mean_interband_ε2_from_800_to_2500_nm": 36}, "structure": {"cell": {"a": 9.792, "c": 3.626}, "sites": [["Y", "3f", 0.4007, 0, 0], ["Rh", "3g", 0.1682, 0, 0.5], ["Rh", "6k", 0.1896, 0.7019, 0.5], ["Si", "2c", "1/3", "2/3", 0], ["Bi", "3f", 0.7591, 0, 0]], "relaxed_in": "r²SCAN", "starting_structure": "a guess, made by putting other elements into another crystal's structure, and relaxing or resizing it with learned potentials"}, "ground_state": {"method": "r²SCAN", "program": "dft", "energy_above_hull_meV_per_atom": 14, "magnetic_order": "none"}, "notes_on_the_results": {"notes": ["The free electrons' plasma energy is 3.44 eV (1.5 across c and 5.6 along c). The plasmon is given for light polarised along c, where the crystal conducts best. That polarisation's ε₁ first rises through zero at 2.67 eV, but with an ε₂ of 13 that is too damped to count as a plasmon. The lowest zero that is sharp, or has little loss, is the plasmon at 17.76 eV.", "For light polarised along c, the ε₂ of the transitions between bands is already over 1 at 0.3 eV, the lowest energy that is looked at, so no onset is given. A clear window, in which it stays under 1 just above the plasmon, is looked for only where the plasmon lies under 5 eV.", "At 633 nm, by axis, ε is 2.7 + 23i across c and −7.3 + 17i along c. Depending on the polarisation, it reflects 54% across c and 61% along c, a contrast of 7 points.", "The absorption of a small sphere of it in water has no strong, clear peak between 0.5 and 5 eV, but rises to 45 μm² per μm³ by 5 eV. The sphere's plasmon needs ε₁ near −3.5 and a small ε₂.", "From 0.3 eV, the lowest energy that is looked at, to 2.27 eV, ε₁ is negative for one polarisation and positive for another, and that is the widest of several such stretches. But to count as hyperbolic it has to be larger in size than ε₂ in both, and no such range is 0.05 eV wide. Within that stretch it comes nearest at 1.24 eV, where ε is 11 + 28i across c and −12 + 23i along c.", "Its free electrons move almost only along one direction. Such a metal often opens a gap by a Peierls distortion, which needs a larger cell or less symmetry than the relaxation allows."]}, "run_times": {"this_property": ["r²SCAN single point with independent-particle optics (17 atoms, 300 k-points, 273 bands, k·p interpolation between the k-points): 9.1 min on 4 vCPUs (Intel Xeon)."]}}